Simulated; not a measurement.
{"formula": "CrC6O6", "space_group": "Pnma", "property": "relaxed structure and ground state", "method": {"name": "optB86b-vdW", "program": "VASP 6.6.1", "in_general": "The crystal is relaxed with density functional theory in VASP, a plane-wave PAW code, using optB86b-vdW, a nonlocal van der Waals functional, with spin. DFT starts from a learned potential's guess (PET-MAD or PET-OMat) where that lies near the starting structure, and from the starting structure too where the guess goes far. A few collinear magnetic orders are tried wherever a moment survives, and the relaxation keeps the starting symmetry unless such an order lowers it. All this is at 0 K, for perfectly ordered crystals, without zero-point energy, spin–orbit coupling or a Hubbard U. VASP gives the energies, forces and stresses, and our own optimiser moves the atoms and the cell, with the stress corrected for the finite cutoff."}, "structure": {"cell": {"a": 11.488, "b": 10.885, "c": 6.183}, "sites": [["Cr", "4c", 0.1276, 0.25, 0.0613], ["C", "4c", 0.0385, 0.25, 0.8034], ["C", "4c", 0.2185, 0.25, 0.3166], ["C", "8d", 0.029, 0.1275, 0.1792], ["C", "8d", 0.2243, 0.1257, 0.9426], ["O", "4c", 0.2743, 0.25, 0.4721], ["O", "4c", 0.4852, 0.25, 0.8548], ["O", "8d", 0.0319, 0.5533, 0.7503], ["O", "8d", 0.2181, 0.5494, 0.37]], "relaxed_in": "optB86b-vdW", "starting_structure": "a calculated one from the Materials Project", "before_relaxation": {"space_group": "Pnma", "cell": {"a": 11.506, "b": 10.864, "c": 6.204}, "sites": [["Cr", "4c", 0.1278, 0.25, 0.0609], ["C", "4c", 0.0393, 0.25, 0.804], ["C", "4c", 0.2177, 0.25, 0.3158], ["C", "8d", 0.0295, 0.1273, 0.1773], ["C", "8d", 0.224, 0.1256, 0.9426], ["O", "4c", 0.2726, 0.25, 0.4712], ["O", "4c", 0.4864, 0.25, 0.8535], ["O", "8d", 0.0311, 0.5528, 0.7538], ["O", "8d", 0.2192, 0.5491, 0.3697]]}}, "values": {"volume_Å3_per_atom": 14.87, "density_g_per_cm3": 1.89, "formation_energy_eV_per_atom": -0.79, "band_gap_eV": 3.51, "least_direct_gap_eV": 3.51, "magnetic_order": "none"}, "notes_on_the_results": {"notes": ["Relaxed CrC₆O₆: space group Pnma, 52 atoms in the primitive cell, 14.87 Å³ per atom, 1.89 g/cm³", "Neighbours: Cr has 6 C (1 at 1.89 and 5 at 1.90 Å) [CrC₆ octahedron]. C1, C2, C3 and C4 have 1 O at 1.15 to 1.16 Å and 1 Cr at 1.89 to 1.90 Å (O–C–Cr 179 to 180°). O1, O2, O3 and O4 have 1 C at 1.15 to 1.16 Å.", "The strongest bonds, judged by their lengths, form separate CrC₆O₆ groups, and the shortest contact between those is C–O at 3.13 Å.", "DFT ends in this structure both from the starting structure and from a learned potential's guess.", "Formation energy: −0.790 eV per atom, from antiferromagnetic bcc Cr (space group Im-3m), graphite (space group P6_3/mmc) and O₂ molecules.", "Magnetism: no moments survive from a start with parallel spins.", "Band gap (optB86b-vdW): 3.51 eV, direct, at Γ. The valence bands are as high at the zone-boundary point k = (0, 0.5, 0), to within 0.01 eV. Here k is in the reciprocal axes of the conventional cell."]}, "run_times": {"this_calculation": ["The learned potential PET-OMat, first guess at the structure, which DFT may not use (52 atoms): 15 s on 4 vCPUs (AMD EPYC).", "VASP, optB86b-vdW single point, 2 runs (52 atoms, spin-polarised, light settings): 7.2 min (8 k-points) and 7.7 min (12 k-points) on 32 vCPUs (AMD EPYC).", "The learned potential PET-OMat, finite-difference Hessian to precondition DFT's relaxation, 4 runs (52 atoms): 13 to 20 s each on 4 vCPUs, summing to 65 s.", "VASP, optB86b-vdW relaxation, 4 runs (52 atoms): from 10 min (4 k-points, 5 steps) to 48 min (8 k-points, 12 steps) on 32 vCPUs (AMD EPYC), summing to 94 min.", "VASP, optB86b-vdW single point with band energies (52 atoms, 16 k-points, bands at 64 k-points): 31 min on 32 vCPUs (AMD EPYC).", "Together these used 75 vCPU-hours."]}}